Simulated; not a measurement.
{"formula": "Ca8N", "space_group": "Fm-3m", "property": "magnetic ground state among collinear orders", "method": {"name": "r²SCAN", "program": "dft", "known_error": "On metals with no moment on V to Ni or in an f shell in our tests, it told rightly whether a magnet has a net moment or is an antiferromagnet in 4 of 7, gave moments to 7 of 18 that have no magnetic order, and made weak magnets' moments several times too large. Its competing phases and elements may have used any of our builds. Put on one zero, their energies agreed within 0.13 meV per atom in nine of ten, but about one magnetic run in fifty ended in another state."}, "notes": ["The moments are spins alone, and a site's is that within a sphere whose radius is about 0.4 of its atom's shortest bond.", "A label such as Ca1 counts that element's sites, in the structure's order."], "caution": "Some of these results are doubtful; see the notes after them.", "structure": {"cell": {"a": 10.872}, "sites": [["Ca", "8c", 0.25, 0.25, 0.25], ["Ca", "24e", 0.2289, 0, 0], ["N", "4a", 0, 0, 0]], "relaxed_in": "r²SCAN", "starting_structure": "a calculated one, made by putting other elements into a structure from the Materials Project or the Crystallography Open Database and relaxing it with the learned potential PET-OMat"}, "values": {"magnetic_order": "ferromagnetic", "kind_of_order_is_decided_in_this_method": true, "net_moment_μB_per_formula_unit": 0.91, "magnetisation_T": 0.033, "site_moments_μB": {"Ca1": 0.05}, "spin_polarisation_at_fermi_level_percent": -2, "list_of_orders": [{"order": "parallel spins", "energy_meV_per_magnetic_atom": 0}, {"order": "no moments", "energy_meV_per_magnetic_atom": 17.5}]}, "ground_state": {"method": "r²SCAN", "program": "dft", "energy_above_hull_meV_per_atom": 51}, "notes_on_the_results": {"notes": ["By their coarse meshes of k-points, the list's energies can be several meV off.", "The polarisation is averaged over about 0.1 eV, and is negative since it favours the minority spin.", "The crystal's relaxation moved far from the starting structure.", "The crystal's relaxation began in space group I4/mmm with 9 atoms in the primitive cell, and ended within 0.03 Å of the higher symmetry of space group Fm-3m.", "DFT often gives a metal weak moments that the real one lacks, so this one's may not be real.", "This is the lowest state found from four collinear starts. The list's distances and energies, per magnetic atom, are from rougher runs with fewer k-points, on the structure relaxed from parallel spins. With the two compared states relaxed and with the full k-points, the best other state lies 9.9 meV per magnetic atom higher. Most of the moment lies outside the spheres of the atoms that count as magnetic, so these energies aren't couplings between those atoms' spins. The atoms that count as magnetic here are 1/4 of the Ca."]}}